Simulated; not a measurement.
{"formula": "ScAl3C3", "space_group": "P6_3/mmc", "property": "point defect", "of": {"defect": "Si on Al's site", "site": ["Al", "2c", "1/3", "2/3", 0.25]}, "method": {"name": "r²SCAN supercell at one k-point, searched from several starting structures in PBEsol, corrected for its size, and set against HSE06's band edges", "program": "VASP 6.6.1, with our DFT code for the band edges and the permittivity, and pydefect 0.10.1 for the correction", "known_error": "Twenty donors' levels were 0.15 eV from measured ones on average, but the seven deeper than 0.1 eV were 0.4 off and the worst 1.4; formation energies were 0.5 eV off for Schottky and Frenkel pairs, nearly all in halides, and a like calculation of neutral oxygen vacancies was 0.8 eV off."}, "notes": ["Only the nearest neighbours are listed, so longer bonds may be left out.", "The remaining notes are on the crystal's structure and ground state.", "In an intermetallic compound, boride, carbide or silicide of a transition metal, the gap in r²SCAN can be too wide as well as too narrow."], "caution": "Some of these results are doubtful; see the notes after them.", "structure": {"cell": {"a": 3.346, "c": 16.722}, "sites": [["Sc", "2a", 0, 0, 0], ["Al", "2c", "1/3", "2/3", 0.25], ["Al", "4f", "1/3", "2/3", 0.6295], ["C", "2d", "1/3", "2/3", 0.75], ["C", "4f", "1/3", "2/3", 0.0869]], "relaxed_in": "r²SCAN", "starting_structure": "a measured one from the Crystallography Open Database"}, "values": {"host_band_gap_eV": 0.74, "stable_charges": [1, 0], "further_charges_may_be_stable": true, "transition_levels": [{"charges": "+1/0", "above_valence_band_eV": 0.74, "below_conduction_band_eV": 0.0, "kind": "shallow donor"}], "formation_energy_with_fermi_level_at_valence_band_top_eV": {"+1": -0.56, "0": 0.18}, "formation_energy_with_fermi_level_in_mid_gap_eV": -0.19, "growth_for_these_energies": {"favours_the_defect": "most", "chemical_potentials_from_elements_at_0_K_eV": {"Si": -0.44, "Al": -0.56}, "in_equilibrium_with": ["solid Sc₂Al₂C₃ from our own calculations", "solid SiC from the Materials Project", "solid ScSi from the Materials Project"]}}, "ground_state": {"method": "r²SCAN", "program": "our DFT code", "energy_above_hull_meV_per_atom": 0, "magnetic_order": "none"}, "notes_on_the_results": {"notes": ["Charges from +1 to −1 were calculated, in a supercell of 126 atoms whose images lie 10.0 Å apart. There, at one mean-value k-point, away from Γ, VASP relaxed eight defect structures with PBEsol, and then, with r²SCAN, the best at each charge that the defect held. A relaxation stops, often at its first step in the second functional, once it is predicted to gain under 4 meV more in the first or 8 meV in the second, and that gain is counted. One that runs out of steps may have up to 50 meV left. The size correction (after Kumagai and Oba) uses a static permittivity of 22 to over 200 by axis. Of two sites it is on the one that is lowest at a charge of +1, by 0.18 eV in PBEsol. Its other charges were started only there, and on another site its levels may differ.", "Aligned by the mean electrostatic potential, HSE06's valence-band top lies 0.35 eV below r²SCAN's, and its conduction-band bottom 0.10 eV above r²SCAN's, whose gap is 0.29 eV with the supercell's settings. Unless it is said below, a deep level stays put while those edges move, so its depth changes by that edge's shift.", "The level (+1/0) is shallow: no deeper state of its electron was found by a search that began in PBEsol, and a hydrogen-like model with a calculated band mass of 0.39 free-electron masses binds it by under 0.01 eV.", "At a charge of +1, it has 4 C at 1.87 to 2.03 Å, where Al had 3 C at 1.93 Å, and lies 0.4 Å off the site.", "At a charge of −1 the extra electrons spread widely from each of the search's usual starting structures that settled in PBEsol, whose conduction band lies too low. So three distorted starting structures were relaxed again at a k-point where that band lies 0.28 eV higher. None gave a settled structure with those electrons localised in the gap. A DX centre isn't ruled out.", "With the Fermi level less than 0.56 eV above the valence-band top its energy is below zero, so it would form until it had pushed the Fermi level back."]}, "run_times": {"this_property": ["Our DFT code, r²SCAN single point (14 atoms, 98 k-points): 6 s on 4 vCPUs (AMD EPYC).", "Our DFT code, HSE06 single point (14 atoms, 128 k-points): 22 s on 16 vCPUs (AMD EPYC).", "Our DFT code, r²SCAN single point with band energies (14 atoms, 162 k-points, bands at 4 k-points): 6 s on 4 vCPUs (AMD EPYC).", "Our DFT code, r²SCAN DFPT Γ-point phonons, permittivity and Born charges with their ground state (14 atoms, 128 k-points, 363-point k-mesh for the density and further k-points of its own for the field's response): 25 s on 16 vCPUs (AMD EPYC).", "Our DFT code, r²SCAN DFPT Γ-point phonons with their ground state (14 atoms, 507 k-points): 32 s on 16 vCPUs (AMD EPYC).", "pydefect, finite-size charge corrections, 7 runs: 3 to 6 s each on 4 vCPUs (AMD EPYC), summing to 30 s.", "Its runs, timed or not, include those on the perfect crystal, and any on an element, but not those behind its hull of competing phases."]}}